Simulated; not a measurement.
{"formula": "CdS", "space_group": "F-43m", "property": "a dopant's or impurity's charge states, levels and formation energy", "of": {"defect": "La on Cd's site"}, "series": ["Guests on Cd's site in CdS (F-43m)", "La on Cd's site in different crystals"], "results": {"r²SCAN": {"method": {"name": "r²SCAN supercell at one k-point, searched from several starting structures in PBEsol, corrected for its size, and set against HSE06's band edges, with the energies of the states that are stable or nearly so from a larger supercell of 128 atoms", "program": "VASP 6.6.1 for the supercells and the alignment of the band edges, and our DFT code for the host's permittivities, gap in HSE06 and competing phases, with our own scripts for the search, the relaxations and the size correction", "known_error": "As it's run here, 16 levels of single donors were 0.12 eV from measured ones on average, or 39% of their mean depth. It gave no value for 4 more, which may be the harder ones. The tests of the method as it's run here weren't blind: the calculation, and our rules for which values count, were refined after results on those cases had been seen, though nothing was fitted to them. With earlier builds and no larger supercell, a blind test missed our pass mark on 20 donors, whose depths were 0.15 eV from measured ones on average (75% of the mean depth). Formation energies were checked only for 8 interstitial 3d metals in Si, and were 0.43 eV (16%) from measured ones on average, and mostly too low.", "formation_energies": "They are VASP's, all raised by 0.03 eV, which is our DFT code's difference from it on single points at a charge of +1, each with its own elements. That is because VASP's PAW files here are lighter."}, "values": {"host_band_gap_in_HSE06_eV": 2.11, "stable_charges": [1, 0], "further_charges_may_be_stable": true, "transition_levels": [{"charges": "+1/0", "rests_on": "a hydrogen-like model with r²SCAN's band mass", "above_valence_band_eV": 2.08, "below_conduction_band_eV": 0.03, "kind": "shallow donor"}], "formation_energy_with_fermi_level_at_valence_band_top_eV": {"+1": -0.58, "0": 1.5}, "formation_energy_with_fermi_level_in_mid_gap_eV": 0.47, "growth_for_these_energies": {"favours_the_defect": "most", "chemical_potentials_from_elements_at_0_K_eV": {"La": -3.84, "Cd": 0.0}, "in_equilibrium_with": ["elemental Cd", "solid La₂S₃ from the Materials Project"]}}, "bader_charges": {"method": "Bader's partition of r²SCAN's density in our DFT code, on VASP's structures and spins, in units of e. They are usually much smaller than formal charges.", "by_the_cell's_charge": {"+1": {"guest": 1.91, "atom_that_it_replaces": 0.94, "nearest_neighbours": [{"element": "S", "count": 4, "mean_charge": -1.05, "in_the_perfect_crystal": -0.94}]}}}, "second_code": {"method": "Our DFT code repeated the stable states in r²SCAN as single points on VASP's structures and spins, with its own PAW files and its own energies of the elements. It then searched each for a lower electronic state, with the spin free and the atoms held. The structures, the band edges, any change in a larger supercell and any hydrogen-like estimate are taken from the first calculation, so those aren't checked.", "formation_energy_from_the_elements_in_mid_gap": {"VASP_eV": -3.4, "dft_eV": -3.37, "difference_as_percent": 0.8}, "search_by_charge": {"+1": "It found no state more than 0.05 eV lower."}}}, "HSE06": {"method": {"name": "HSE06 supercell at one k-point, with the atoms relaxed from where r²SCAN left them after a search in PBEsol, and corrected for its size, with r²SCAN's changes of energy in a larger supercell of 128 atoms", "program": "Our DFT code, after the semilocal runs in VASP 6.6.1, with our own scripts for the search, the relaxations and the size correction", "known_error": "As it's run here, 19 levels of single donors were 0.10 eV from measured ones on average, or 32% of their mean depth. It gave no value for 1 more, which may be the harder ones. The tests of the method as it's run here weren't blind: the calculation, and our rules for which values count, were refined after results on those cases had been seen, though nothing was fitted to them. With an earlier build of VASP, no larger supercell and the atoms held, a blind test missed our pass mark on 20 donors, whose depths were 0.13 eV from measured ones on average (59% of the mean depth)."}, "values": {"host_band_gap_eV": 2.11, "stable_charges": [1, 0], "further_charges_may_be_stable": true, "transition_levels": [{"charges": "+1/0", "rests_on": "a hydrogen-like model with r²SCAN's band mass", "above_valence_band_eV": 2.08, "below_conduction_band_eV": 0.03, "kind": "shallow donor"}]}}, "DD-RSH-CAM": {"method": {"name": "DD-RSH-CAM supercell at one k-point, with the atoms relaxed from where r²SCAN left them after a search in PBEsol, and corrected for its size, with r²SCAN's changes of energy in a larger supercell of 128 atoms", "program": "Our DFT code, after the semilocal runs in VASP 6.6.1, with our own scripts for the search, the relaxations and the size correction", "known_error": "As it's run here, 20 levels of single donors were 0.15 eV from measured ones on average, or 50% of their mean depth, and mostly too deep. The tests of the method as it's run here weren't blind: the calculation, and our rules for which values count, were refined after results on those cases had been seen, though nothing was fitted to them. With an earlier build of VASP, no larger supercell and the atoms held, a blind test missed our pass mark on 17 donors, whose depths were 0.19 eV from measured ones on average (79% of the mean depth)."}, "values": {"host_band_gap_eV": 2.68, "stable_charges": [1, 0], "further_charges_may_be_stable": true, "transition_levels": [{"charges": "+1/0", "rests_on": "a hydrogen-like model with r²SCAN's band mass", "above_valence_band_eV": 2.65, "below_conduction_band_eV": 0.03, "kind": "shallow donor"}]}}}, "agreement": "The functionals r²SCAN, HSE06 and DD-RSH-CAM agree that this defect can turn positive (a donor level), and that it is stable at a charge of +1 and 0. A level counts here however deep it is, and needn't dope the crystal. Further charges may be stable in each. The one level that can be compared is (+1/0): r²SCAN, HSE06 and DD-RSH-CAM make it shallow by the same hydrogen-like model, and differ by under 1% of the gap. These results aren't independent: the hybrids start from r²SCAN's structures and spins, or from each other's, and try no other charge, and r²SCAN takes HSE06's band edges.", "formation_energy_from_the_elements_in_mid_gap": {"about": "The guest comes from its element at 0 K, and any atom that it replaces returns to its own, so no compound limits their chemical potentials. The Fermi level is in the middle of HSE06's gap, and each method has its own lowest charge there. The elements have r²SCAN's structures and magnetic orders in each method, but for weak moments and moves worth under 0.05 eV, and any change that r²SCAN found in a larger supercell is added in each. Unless it's noted otherwise, the r²SCAN and rev-vdW-DF2 values are VASP's, shifted by our DFT code's difference from it on single points in r²SCAN. The HSE06 value comes from the same code and supercells as its levels, with no dispersion forces. The rev-vdW-DF2 value comes from single points in VASP on r²SCAN's structures and spins, at each charge within 0.5 eV of the lowest in r²SCAN. HSE06's and rev-vdW-DF2's formation energies haven't been checked against measurements. HSE06's value rests on elemental La, and a hybrid is poorly suited to a metal with partly filled d bands.", "r²SCAN": {"program": "VASP, shifted towards our DFT code", "charge": 1, "energy_eV": -3.37}, "HSE06": {"program": "our DFT code", "charge": 1, "energy_eV": -3.38, "by_charge_with_fermi_level_at_valence_band_top_eV": {"+1": -4.43}}, "rev-vdW-DF2": {"program": "VASP, shifted towards our DFT code", "charge": 1, "energy_eV": -3.07}, "agreement": {"on_the_sign": "they agree", "spread_eV": 0.31, "spread_as_percent_of_the_mean_size": 9}}, "explaining_quantities": {"about": "These are for the first supercell, and the charges that came out stable, except those whose energy is only an estimate. Each functional relaxes from the last one's structure, and stops once it's predicted to gain under 8 meV more (16 in r²SCAN, after its first step), so distances may be a few hundredths of an Å off its own minimum, or still the last one's. One k-point can split bonds that should be equal, by as much as 6% for a soft centre in a narrow gap, and so a splitting of that size doesn't show a real distortion. A guest's move off its site may be false too. Orbitals are Kohn–Sham ones at the supercell's one k-point, which misses the band edges, and count from that functional's own valence-band top with no correction for the cell's charge, so they aren't transition levels. The nearest atoms needn't all be bonded.", "host_band_edges_on_r²SCAN's_structure_with_the_mean_potentials_aligned": {"r²SCAN": {"valence_band_top_eV": 0.0, "conduction_band_bottom_eV": 1.53}, "HSE06": {"valence_band_top_eV": -0.39, "conduction_band_bottom_eV": 1.72}}, "host_static_permittivity_in_r²SCAN_principal_values": [9.1, 9.1, 9.1], "r²SCAN": {"moments_and_shares": "within VASP's atomic spheres", "nearest_atoms_of_the_replaced_atom_Å": {"S": [2.54, 2.54, 2.55, 2.55]}, "by_charge": {"+1": {"no_atom_moved_in_this_functional": true, "nearest_atoms_Å": {"S": [2.72, 2.72, 2.74, 2.74]}, "guest_off_its_site_Å": 0.08, "largest_move_of_a_host_atom_Å": 0.22, "the_cell's_moment_μB": 0, "highest_filled_orbital": {"eV": -0.15, "percent_on_the_guest": 0}, "lowest_empty_orbital": {"eV": 2.38, "percent_on_the_guest": 5}}}}, "HSE06": {"moments_and_shares": "Hirshfeld's and Voronoi's, in our DFT code", "nearest_atoms_of_the_replaced_atom_Å": {"S": [2.54, 2.54, 2.55, 2.55]}, "by_charge": {"+1": {"no_atom_moved_in_this_functional": true, "nearest_atoms_Å": {"S": [2.72, 2.72, 2.74, 2.74]}, "guest_off_its_site_Å": 0.08, "largest_move_of_a_host_atom_Å": 0.22, "the_cell's_moment_μB": 0, "highest_filled_orbital": {"eV": -0.18, "percent_on_the_guest": 0}, "lowest_empty_orbital": {"eV": 3.0, "percent_on_the_guest": 2}}}}, "DD-RSH-CAM": {"moments_and_shares": "Hirshfeld's and Voronoi's, in our DFT code", "nearest_atoms_of_the_replaced_atom_Å": {"S": [2.54, 2.54, 2.55, 2.55]}, "by_charge": {"+1": {"no_atom_moved_in_this_functional": true, "nearest_atoms_Å": {"S": [2.72, 2.72, 2.74, 2.74]}, "guest_off_its_site_Å": 0.08, "largest_move_of_a_host_atom_Å": 0.22, "the_cell's_moment_μB": 0, "highest_filled_orbital": {"eV": -0.2, "percent_on_the_guest": 0}, "lowest_empty_orbital": {"eV": 3.61, "percent_on_the_guest": 2}}}}}, "structure": {"host": {"relaxed_in": "r²SCAN", "relaxed_by": "our DFT code", "cell": {"a": 5.878}, "sites": [["Cd", "4a", 0, 0, 0], ["S", "4c", 0.25, 0.25, 0.25]], "starting_structure": "a measured one from the Crystallography Open Database"}, "defect_in_r²SCAN": {"supercell_vectors_Å": [[-8.816, 0.0, 8.816], [0.0, 8.816, 8.816], [-8.816, 8.816, 0.0]], "the_16_nearest_atoms_from_the_guest_by_charge_Å": {"+1": [["S", 1.59, -1.51, -1.61], ["S", -1.61, -1.52, 1.59], ["S", 1.55, 1.65, 1.54], ["S", -1.55, 1.63, -1.56], ["Cd", 3.0, -2.92, 0.01], ["Cd", 0.02, -2.93, 2.99], ["Cd", -3.01, -2.92, -0.04], ["Cd", -0.03, -2.92, -3.02], ["Cd", 2.98, 0.07, 2.97], ["Cd", -2.99, 0.07, -3.0], ["Cd", -3.0, 0.11, 2.99], ["Cd", 2.99, 0.11, -3.01], ["Cd", -0.04, 3.07, 2.97], ["Cd", 2.98, 3.07, -0.05], ["Cd", -2.99, 3.07, 0.02], ["Cd", 0.02, 3.07, -2.99]]}}}, "notes": {"on all the methods": ["Charges from +1 to −1 were calculated, in a supercell of 54 atoms whose images lie 12.5 Å apart. There, at one mean-value k-point, away from Γ, VASP relaxed 14 defect structures with PBEsol, and then, with r²SCAN, the best at each charge that the defect held. A relaxation stops, often at its first step in the second functional, once it is predicted to gain under 4 meV more in the first or 8 meV in the second (16 after its first step), and that gain is counted. One that runs out of steps may have up to 50 meV left. The size correction (after Kumagai and Oba) uses a static permittivity of 9.1. Of the structures in PBEsol, 4 began from random distortions, at a charge of +1. Where PBEsol left other forms near the best there, the lowest few were relaxed in r²SCAN too. That stage found no clearly lower state that is counted.", "At a charge of +1, it has 4 S at 2.73 Å, where Cd had 4 S at 2.55 Å.", "Only the nearest neighbours are listed, so longer bonds may be left out.", "Every value leaves out spin–orbit coupling, which in r²SCAN narrows the host's gap by 0.02 eV (1%).", "The host was relaxed with its symmetry kept. On a coarser k-mesh that both codes took, VASP's gap with the supercell's PAW files differs from our DFT code's in HSE06 by −0.006 eV (−0.3%), and in DD-RSH-CAM by +0.008 eV (+0.3%).", "DD-RSH-CAM's share of exact exchange comes from the electronic permittivity in r²SCAN, and wasn't made self-consistent. Fitted to the screening in the random-phase approximation on r²SCAN's bands, its inverse range is 1.23 Å⁻¹.", "The search can still miss a lower structure. In 91 settled defects of a random sample, twelve further random starting structures at each charge that they held lowered the least energy at some Fermi level by over 0.1 eV in 11, in r²SCAN's first supercell. The median of those falls was 0.4 eV (17% of the gap), and the largest 1.9 eV. Counting unstable charges too, 27 of 424 states fell by over 0.1 eV. This record's values include no such further random structures.", "To scale any error here, 0.1 eV is 4.7% of this crystal's gap in HSE06. The tests and other runs of ours that the methods' notes cite mostly used earlier builds of the programs."], "on r²SCAN": ["Aligned by the mean electrostatic potential, HSE06's valence-band top lies 0.39 eV below r²SCAN's, and its conduction-band bottom 0.19 eV above r²SCAN's, whose gap is 1.53 eV with the supercell's settings. Unless it is said below, a deep level stays put while those edges move, so its depth changes by that edge's shift.", "With r²SCAN, VASP also relaxed the states that are stable or nearly so in a larger supercell, of 128 atoms whose images lie 16.6 Å apart, and corrected them likewise. That changed their energies by −0.02 eV at +1. The results include those changes, while the structures are the first cell's. Any other charge takes the change of the nearest one that was repeated. Counting from the valence-band top, the first cell alone gave (+1/0) shallow, about 0.027 eV from the conduction-band bottom by a hydrogen-like model.", "The level (+1/0) is shallow: no deeper state of its electron was found by a search that began in PBEsol, and a hydrogen-like model with a calculated band mass of 0.17 free-electron masses binds it by roughly 0.027 eV.", "Where La has a partly filled d or f shell, its levels are less sure, since r²SCAN misplaces such a shell. At a charge of −1 the extra electrons spread widely from each of the search's usual starting structures that settled in PBEsol, whose conduction band lies too low. So four distorted starting structures were relaxed again at a k-point where that band lies 0.78 eV higher. None gave a settled structure with those electrons localised in the gap. A DX centre isn't ruled out.", "With the Fermi level less than 0.58 eV above the valence-band top its energy is below zero, so it would form until it had pushed the Fermi level back.", "The chemical potentials rest on energies at 0 K in r²SCAN, by our DFT code, of the elements, the host and any competing phases, each relaxed within its symmetry and searched for lower magnetic states in small cells. Those phases were picked from lists of known and predicted crystals by earlier calculations and learned potentials' estimates, so one may have been missed. Unmeasured cells that seem to be only the host with a little of the guest weren't counted."], "on HSE06": ["Our DFT code then relaxed the perfect cell and two of the defect's structures in HSE06, on the same lattice. The perfect cell's atoms hardly moved. The valence-band top is the perfect cell's highest level, moved by HSE06's step from its k-point to the true top, and the gap of 2.1 eV is HSE06's by our DFT code.", "At each structure's end our DFT code searched for a lower electronic state, with the net spin free. The atoms were held in that search, so it can miss a state that is lower only once they have moved. For the states that count it found none more than 0.03 eV lower.", "With r²SCAN, VASP also relaxed the states that are stable or nearly so in a larger supercell, of 128 atoms whose images lie 16.6 Å apart, and corrected them likewise. That changed their energies by −0.02 eV at +1. HSE06 wasn't run in that cell, and its energies at those charges are given the same changes. Any other charge takes the change of the nearest one that was repeated.", "As the Fermi level rises through the gap, the defect's charge goes from +1 to 0. (+1/0) is shallow: no deeper state of its electron was found, and a hydrogen-like model with a calculated band mass of 0.17 free-electron masses binds it by roughly 0.027 eV. No negative state was found to be stable in the gap.", "Counting from the valence-band top, the study from r²SCAN's energies, in the same gap, has (+1/0) shallow, about 0.027 eV from the conduction-band bottom by a hydrogen-like model.", "In HSE06 some of the charge is in a band at a charge of 0, so that state is left out.", "The defect's own relaxation in HSE06 gained 0.00 eV at +1.", "Where La has a partly filled d or f shell, its levels are less sure, since its starting structures and spins come from semilocal functionals, and a hybrid too can misplace such a shell. At a charge of −1 the extra electrons spread widely from each of the search's usual starting structures that settled in PBEsol, whose conduction band lies too low. So four distorted starting structures were relaxed again at a k-point where that band lies 0.78 eV higher. None gave a settled structure with those electrons localised in the gap. A DX centre isn't ruled out.", "These further numbers aren't settled. A state at a charge of 0 isn't counted, since some of the charge is in a band. If it is counted, then by HSE06's own states, at +1 and 0, (+1/0) lies 0.64 eV inside the conduction band. The energy of so spread an electron depends on the cell. At its one k-point, the perfect crystal's lowest empty level lies 0.92 eV above the conduction-band bottom, and the electron gains up to 0.10 eV by exchange with itself.", "A shallow level's depth isn't the hybrid's own, since the model takes the mass and permittivity that the study in r²SCAN used."], "on DD-RSH-CAM": ["Our DFT code then relaxed the perfect cell and two of the defect's structures in DD-RSH-CAM, on the same lattice. The perfect cell's atoms hardly moved. The valence-band top is the perfect cell's highest level, moved by DD-RSH-CAM's step from its k-point to the true top, and the gap of 2.7 eV is DD-RSH-CAM's by our DFT code. DD-RSH-CAM's share of exact exchange falls from 100% at short range to 18% at long range, which is the inverse of the crystal's electronic permittivity, and is half way between at 0.4 Å.", "At each structure's end our DFT code searched for a lower electronic state, with the net spin free. The atoms were held in that search, so it can miss a state that is lower only once they have moved. For the states that count it found none more than 0.03 eV lower.", "With r²SCAN, VASP also relaxed the states that are stable or nearly so in a larger supercell, of 128 atoms whose images lie 16.6 Å apart, and corrected them likewise. That changed their energies by −0.02 eV at +1. DD-RSH-CAM wasn't run in that cell, and its energies at those charges are given the same changes. Any other charge takes the change of the nearest one that was repeated.", "As the Fermi level rises through the gap, the defect's charge goes from +1 to 0. (+1/0) is shallow: no deeper state of its electron was found, and a hydrogen-like model with a calculated band mass of 0.17 free-electron masses binds it by roughly 0.027 eV. No negative state was found to be stable in the gap.", "Counting from the valence-band top, the study from r²SCAN's energies, in HSE06's gap of 2.1 eV, has (+1/0) shallow, about 0.027 eV from the conduction-band bottom by a hydrogen-like model.", "In DD-RSH-CAM some of the charge is in a band at a charge of 0, so that state is left out.", "The defect's own relaxation in DD-RSH-CAM gained 0.00 eV at +1.", "Where La has a partly filled d or f shell, its levels are less sure, since its starting structures and spins come from semilocal functionals, and a hybrid too can misplace such a shell. At a charge of −1 the extra electrons spread widely from each of the search's usual starting structures that settled in PBEsol, whose conduction band lies too low. So four distorted starting structures were relaxed again at a k-point where that band lies 0.78 eV higher. None gave a settled structure with those electrons localised in the gap. A DX centre isn't ruled out.", "These further numbers aren't settled. A state at a charge of 0 isn't counted, since some of the charge is in a band. If it is counted, then by DD-RSH-CAM's own states, at +1 and 0, (+1/0) lies 0.48 eV inside the conduction band. The energy of so spread an electron depends on the cell. At its one k-point, the perfect crystal's lowest empty level lies 0.96 eV above the conduction-band bottom, and the electron gains up to 0.29 eV by exchange with itself.", "A shallow level's depth isn't the hybrid's own, since the model takes the mass and permittivity that the study in r²SCAN used."]}, "run_times": ["HSE06 single point, with a search for lower states, in our DFT code (54 atoms): 143 s on 8 vCPUs (AMD EPYC).", "HSE06 relaxation, with a search for lower states, in our DFT code, 3 runs (54 atoms): 67 to 226 s each on 8 vCPUs (AMD EPYC, Intel Xeon).", "HSE06 band edges of the host in our DFT code (2 atoms): 5 s on 16 vCPUs (AMD EPYC).", "DD-RSH-CAM single point, with a search for lower states, in our DFT code (54 atoms): 201 s on 8 vCPUs (AMD EPYC).", "DD-RSH-CAM relaxation, with a search for lower states, in our DFT code, 3 runs (54 atoms): 152 to 482 s each on 8 vCPUs (AMD EPYC, Intel Xeon).", "DD-RSH-CAM band edges of the host in our DFT code (2 atoms): 7 s on 16 vCPUs (AMD EPYC).", "HSE06 single point of a reference in our DFT code, 2 runs (2 to 4 atoms): 17 to 62 s each on 8 vCPUs (AMD EPYC).", "r²SCAN single point, with a search for lower states, in our DFT code, 2 runs (54 atoms): 43 to 140 s each on 8 vCPUs (AMD EPYC, Intel Xeon).", "r²SCAN single point of a reference in our DFT code, 2 runs (2 to 4 atoms): 5 to 6 s each on 8 vCPUs (AMD EPYC)."]}